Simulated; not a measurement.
{"formula": "CaScTaIr2", "space_group": "I-4m2", "property": "Mössbauer parameters", "of": {"nucleus": "193Ir"}, "method": {"name": "r²SCAN", "program": "dft", "known_error": "These runs use's own PAW data, which differ from the ground state's."}, "notes": ["Spin–orbit coupling is left out, which can move the gradients at and beside Ta and Ir. In our tests it moved some heavy elements' by next to nothing, and Bi's in Bi₂Se₃ by over half."], "structure": {"cell": {"a": 4.369, "c": 10.952}, "sites": [["Ca", "2a", 0, 0, 0], ["Sc", "2c", 0, 0.5, 0.25], ["Ta", "2d", 0, 0.5, 0.75], ["Ir", "4e", 0, 0, 0.3819]], "relaxed_in": "r²SCAN", "starting_structure": "a calculated one from the Alexandria database"}, "values": {"sites": {"Ir": {"isomer_shift_mm_per_s": 2.83, "quadrupole_splitting_mm_per_s": -4.44, "Vzz_1e21_V_per_m2": -28.4, "asymmetry": 0.29, "Vzz_axis": "along c (towards a neighbouring Ir)"}}}, "ground_state": {"method": "r²SCAN", "program": "dft", "energy_above_hull_meV_per_atom": 67, "magnetic_order": "none"}, "notes_on_the_results": {"notes": ["The parameters are for atoms at rest. Velocities are for the γ ray of 73 keV. The splitting has the sign of eQVzz, for the ground level's tabulated quadrupole moment Q of +751 mb (Stone, IAEA, INDC(NDS)-0833, 2021).", "By Löwdin's projections in the DFT code, Ir's d orbitals hold 8.06 electrons, and dxy + dx²−y² − (dxz + dyz)/2 − dz² is +0.07, with z along the axis of Vzz. These counts move charge from anions to cations, so they compare only between sites with like neighbours, and to about 0.03 electron. A positive imbalance makes Vzz more positive, but uneven p orbitals, which aren't counted, often outweigh it.", "The isomer shift is against Ir metal, from the density at the nucleus by a straight line that is fitted to the measured shifts of 7 sites. So few sites make the known error itself unsure, and five of them are complex ions, which we calculated in salts of our own choice."]}, "run_times": {"this_property": ["r²SCAN single point with electric field gradients (5 atoms, 4,000 k-points): 2.1 min on 4 vCPUs (Intel Xeon).", "r²SCAN single point with electric field gradients on a coarser k-mesh as a check (5 atoms, 1,944 k-points): 44 s on 4 vCPUs (Intel Xeon).", "r²SCAN single point (5 atoms, 864 k-points): 23 s on 4 vCPUs (AMD EPYC).", "Together these used 13 vCPU-minutes."]}}